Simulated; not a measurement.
{"formula": "C11H11BrO2S", "space_group": "Cc", "property": "orbital make-up of the electronic states", "method": {"name": "r²SCAN+rVV10, with Löwdin's projections of the states", "program": "our DFT code", "known_error": "In our tests on 61 crystals, our DFT code and VASP agreed within 0.05 eV on a centre and 1 point on a share nine times in ten, but another choice of orbitals often changes a share by 10 to 60% of itself, and typically moves a centre by 0.1 eV, or by 0.3 for an early metal's d and 0.7 for a metal's p."}, "notes": ["Our DFT code projects the states on free atoms' orbitals, made orthogonal by Löwdin's method, and our own script averages over energy, so counts and shares are approximate.", "A shell's centre is the mean energy of the middle 80% of its filled states, over all its element's atoms, and its marks are the means around their 10% and 90% points. Its count includes its share of the bonds, so a formally empty shell has one too.", "What a shell has below the lowest energy that is counted, as in the 2s bands of N, O and F, is left out, so its count can be short.", "Energies are from the valence-band top, and states are counted down to −12 eV. A shell may have gaps between its marks, so its centre is a mean and needn't be a level. Weight in a distant band can pull a mark far out, and the centre too.", "The shares of the highest filled and the lowest empty state are means over any states that are degenerate with them. Those within 0.3 eV can differ, since a flatter band nearby can outweigh that state.", "The rest of the states lies in shells that aren't named, such as most elements' outer s, or in no orbital, as between the atoms.", "These states are calculated without spin–orbit coupling, which would split Br 4p.", "The remaining notes are on the crystal's structure and ground state.", "In a crystal of molecules, the gap in r²SCAN+rVV10 was typically 35 to 45% narrower than by G₀W₀ in our tests."], "values": {"filled_shells": {"C 2p": {"electrons_per_atom": 2.8, "centre_eV": -4.9, "lower_mark_eV": -8.8, "upper_mark_eV": -1.1}, "H 1s": {"electrons_per_atom": 0.6, "centre_eV": -5.26, "lower_mark_eV": -9.0, "upper_mark_eV": -3.2}, "O 2p": {"electrons_per_atom": 4.5, "centre_eV": -4.0, "lower_mark_eV": -8.4, "upper_mark_eV": -0.6}, "S 3p": {"electrons_per_atom": 2.8, "centre_eV": -4.91, "lower_mark_eV": -8.6, "upper_mark_eV": -0.7}, "Br 4p": {"electrons_per_atom": 5.0, "centre_eV": -2.43, "lower_mark_eV": -5.4, "upper_mark_eV": -0.9}}, "shares_within_0.3_eV_of_the_valence_band_top_percent": {"C 2p": 45, "O 2p": 30, "S 3p": 12, "Br 4p": 4, "H 1s": 3, "the rest": 7}, "shares_within_0.3_eV_of_the_conduction_band_bottom_percent": {"C 2p": 83, "H 1s": 7, "O 2p": 4, "S 3p": 1, "the rest": 5}, "shares_of_the_highest_filled_state_percent": {"C 2p": 62, "O 2p": 20, "S 3p": 9, "H 1s": 3, "Br 4p": 1, "the rest": 5}, "shares_of_the_lowest_empty_state_percent": {"C 2p": 82, "H 1s": 8, "O 2p": 5, "S 3p": 1, "the rest": 5}}, "structure": {"cell": {"a": 16.711, "b": 5.011, "c": 13.472, "beta": 106.38}, "sites": [["C", "4a", 0, 0.0305, 0], ["C", "4a", 0.0091, 0.3447, 0.8663], ["C", "4a", 0.0349, 0.1014, 0.6024], ["C", "4a", 0.0429, 0.2291, 0.9634], ["C", "4a", 0.2356, 0.0774, 0.8751], ["C", "4a", 0.2944, 0.3472, 0.5954], ["C", "4a", 0.3022, 0.2631, 0.8695], ["C", "4a", 0.3103, 0.4391, 0.7955], ["C", "4a", 0.389, 0.4264, 0.3355], ["C", "4a", 0.4236, 0.4605, 0.9331], ["C", "4a", 0.4323, 0.2258, 0.3002], ["H", "4a", 0.0317, 0.3185, 0.5948], ["H", "4a", 0.0997, 0.0423, 0.6358], ["H", "4a", 0.1039, 0.2883, 0.0113], ["H", "4a", 0.1807, 0.1109, 0.8101], ["H", "4a", 0.2194, 0.1046, 0.9477], ["H", "4a", 0.2558, 0.1289, 0.3717], ["H", "4a", 0.2585, 0.3885, 0.5158], ["H", "4a", 0.298, 0.1326, 0.6094], ["H", "4a", 0.3556, 0.4408, 0.6127], ["H", "4a", 0.4074, 0.1308, 0.2258], ["H", "4a", 0.4998, 0.4534, 0.1567], ["O", "4a", 0.2317, 0.2158, 0.1546], ["O", "4a", 0.3711, 0.2702, 0.9532], ["S", "4a", 0.2357, 0.4888, 0.6758], ["Br", "4a", 0.0732, 0.3901, 0.3219]], "relaxed_in": "r²SCAN+rVV10", "starting_structure": "a measured one from the Crystallography Open Database"}, "ground_state": {"method": "r²SCAN+rVV10", "program": "our DFT code", "energy_above_hull_meV_per_atom": 218, "magnetic_order": "none"}, "notes_on_the_results": {"notes": ["The remaining notes are on the crystal's structure and ground state.", "Its volume ends 5% smaller than in the measured structure from which it began. The calculation leaves out thermal and zero-point expansion."]}, "run_times": {"this_property": ["Our DFT code, r²SCAN+rVV10 single point with density of states (52 atoms, 108 k-points, 720-point k-mesh for the density of states): 3.0 min on 16 vCPUs (AMD EPYC)."]}}